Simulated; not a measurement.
{"formula": "YZr4N4", "space_group": "I4/m", "property": "electron–phonon coupling and superconductivity", "method": {"name": "Harmonic phonons and their coupling to the electrons by linear response in r²SCAN, without spin–orbit coupling, and then the isotropic Eliashberg equations, with an assumed μ* of 0.13, the conventional value (arXiv:cond-mat/9604124), which we take at the phonons' root mean square energy", "program": "dft", "known_error": "In our tests on 39 superconductors it gave 0.3 to 5.5 times the measured transition temperature, and typically 1.3 times, on 20 its λ was typically 1.5 times the value inferred from experiment, and a few metals that hardly superconduct, or don't, got transitions of up to 12 K."}, "notes": ["The mesh of phonons stands for a supercell 14 Å wide. The electrons' smearing of 0.4 eV, with which the phonons were calculated, can hide a weak charge-density wave. For the sums over the Fermi surface, the phonons and their coupling were interpolated onto a much denser mesh.", "Our own script gets the gap at 0 K, which is Δ and not 2Δ, from the isotropic transition by Mitrović's fit, the coherence length from that gap, and the penetration depth from λ and the plasma energy, as means over directions for a crystal without defects."], "values": {"electron_phonon_coupling_lambda": 0.56, "lambda_by_the_element_that_moves": {"Y": 0.06, "Zr": 0.27, "N": 0.22}, "three_lowest_branches_share_of_lambda_percent": 11, "most_strongly_coupled_share_of_the_zone_that_gives_half_of_lambda_percent": 43, "superconducting_temperature_K": 4.0, "superconducting_temperature_at_other_mu_star_K": {"0.10": 6.2, "0.16": 2.3}, "superconducting_temperature_anisotropic_K": 5.8, "superconducting_temperature_by_mcmillans_formula_K": 4.6, "superconducting_temperature_by_allen_and_dynes_formula_K": 4.7, "superconducting_gap_meV": 0.61, "gap_spread_percent": 96, "london_penetration_depth_nm": 60, "coherence_length_nm": 120, "sommerfeld_coefficient_with_phonon_enhancement_mJ_per_K2_per_mol_of_formula_units": 11, "states_of_both_spins_at_fermi_level_per_eV_per_atom": 0.32, "plasma_energy_eV": 4.1, "root_mean_square_fermi_speed_1e6_m_per_s": 0.53, "coupling_weighted_logarithmic_mean_phonon_energy_meV": 33, "coupling_weighted_root_mean_square_phonon_energy_meV": 41, "lambda_times_mean_square_phonon_energy_meV2": 930, "phonon_energy_below_which_half_of_lambda_lies_meV": 28, "highest_phonon_energy_meV": 65}, "structure": {"cell": {"a": 7.426, "c": 4.574}, "sites": [["Y", "2a", 0, 0, 0], ["Zr", "8h", 0.1847, 0.3888, 0], ["N", "8h", 0.1014, 0.6922, 0]], "relaxed_in": "r²SCAN", "starting_structure": "a calculated one from the Alexandria database"}, "ground_state": {"method": "r²SCAN", "program": "dft", "energy_above_hull_meV_per_atom": 37, "magnetic_order": "none"}, "notes_on_the_results": {"notes": ["The anisotropic transition temperature is from equations that let the gap vary over the Fermi surface, and follow the density of states away from the Fermi level. At a quarter of that temperature, the middle 90% of the states at the Fermi level have gaps of 0.39 to 1.12 meV, a spread of 96% of their mean.", "With an eighth of the points on the mesh for the Fermi surface, λ comes out within 1%, and the transition within 0.1 K. The full mesh's density of states is within 3% of the converged one. The phonons' own mesh wasn't refined. The phonons were calculated directly at none of the wavevectors that would double the primitive cell, so an instability there could be missed."]}, "run_times": {"this_property": ["r²SCAN single point, 2 runs (9 atoms): 13 s (81 k-points) and 20 s (768 k-points) on 4 vCPUs (Intel Xeon Platinum 8259CL).", "r²SCAN relaxation (9 atoms, 320 k-points, 3 steps): 8 s on 4 vCPUs (AMD EPYC 9R45).", "r²SCAN DFPT electron–phonon coupling with its ground state, Boltzmann resistivity and Eliashberg equations (9 atoms, 6×6×6 k-mesh, 3×3×3 q-mesh, 18×18×18 fine k- and q-mesh): 15 min on 60 vCPUs (Intel Xeon).", "Together these used 15 vCPU-hours."]}}